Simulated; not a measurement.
{"formula": "Ir6Ga5Al", "space_group": "Immm", "property": "Mössbauer parameters", "of": {"nucleus": "193Ir"}, "method": {"name": "r²SCAN", "program": "dft", "known_error": "These runs use's own PAW data, which differ from the ground state's."}, "notes": ["Spin–orbit coupling is left out, which can move the gradients at and beside Ir. In our tests it moved some heavy elements' by next to nothing, and Bi's in Bi₂Se₃ by over half."], "caution": "Some of these results are doubtful; see the notes after them.", "structure": {"cell": {"a": 4.268, "b": 6.048, "c": 12.815}, "sites": [["Ir", "4g", 0, 0.2508, 0], ["Ir", "8l", 0, 0.2495, 0.3337], ["Ga", "2b", 0, 0.5, 0.5], ["Ga", "4i", 0, 0, 0.1669], ["Ga", "4j", 0.5, 0, 0.3348], ["Al", "2c", 0.5, 0.5, 0]], "relaxed_in": "r²SCAN", "starting_structure": "a calculated one from the Alexandria database"}, "values": {"sites": {"Ir1": {"isomer_shift_mm_per_s": -1.11, "quadrupole_splitting_mm_per_s": -0.16, "Vzz_1e21_V_per_m2": -1.01, "asymmetry": 0.49, "Vzz_axis": "along a"}, "Ir2": {"isomer_shift_mm_per_s": -1.21, "quadrupole_splitting_mm_per_s": -0.13, "Vzz_1e21_V_per_m2": -0.8, "asymmetry": 0.65, "Vzz_axis": "along its bonds to Al and Ga"}}, "mean_isomer_shift_mm_per_s": -1.18}, "ground_state": {"method": "r²SCAN", "program": "dft", "energy_above_hull_meV_per_atom": 15, "magnetic_order": "none"}, "notes_on_the_results": {"notes": ["The parameters are for atoms at rest. Velocities are for the γ ray of 73 keV. The splitting has the sign of eQVzz, for the ground level's tabulated quadrupole moment Q of +751 mb (Stone, IAEA, INDC(NDS)-0833, 2021). A site's number counts its element's sites in the structure's order.", "At Ir2, a coarser mesh of k-points changes the quadrupole splitting by 0.03 mm/s.", "By Löwdin's projections in the DFT code, Ir1's d orbitals hold 8.16 electrons, and dxy + dx²−y² − (dxz + dyz)/2 − dz² is −0.01, with z along the axis of Vzz; Ir2's d orbitals hold 8.15 electrons, and dxy + dx²−y² − (dxz + dyz)/2 − dz² is −0.01, with z along the axis of Vzz. These counts move charge from anions to cations, so they compare only between sites with like neighbours, and to about 0.03 electron. A positive imbalance makes Vzz more positive, but uneven p orbitals, which aren't counted, often outweigh it.", "The isomer shift is against Ir metal, from the density at the nucleus by a straight line that is fitted to the measured shifts of 7 sites. So few sites make the known error itself unsure, and five of them are complex ions, which we calculated in salts of our own choice."]}, "run_times": {"this_property": ["r²SCAN single point with electric field gradients (12 atoms, 1,125 k-points): 1.8 min on 4 vCPUs (Intel Xeon).", "r²SCAN single point with electric field gradients on a coarser k-mesh as a check (12 atoms, 540 k-points): 29 s on 4 vCPUs (Intel Xeon).", "r²SCAN single point (12 atoms, 540 k-points): 47 s on 4 vCPUs (AMD EPYC).", "Together these used 12 vCPU-minutes."]}}